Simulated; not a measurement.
{"conductor": "Mo (bcc)", "boundary": "Σ57 (774)[1-10] symmetric tilt boundary", "disorientation_deg": 44.0, "series": ["The resistance of grain boundaries in Mo (bcc): symmetric tilt about [1-10]", "The resistance of the Σ57 (774)[1-10] symmetric tilt boundary in cubic conductors"], "method": "Landauer transmission at zero bias between two semi-infinite perfect crystals, from plane-wave PAW DFT in our DFT code, in r²SCAN, PBEsol and LAK (the meta-GGA of Lebeda, Aschebrock and Kümmel), all on one structure. The junction's potential comes from a slab of 165 atoms, with about 15 Å or more of each crystal, k-points that span 38 Å or more, a Gaussian smearing of 0.1 eV and no search for lower electronic states. The program then solved that slab again with Fermi–Dirac occupations at 300 K, on k-points that it chose for an error of 1% in the resistance (258 inequivalent ones in r²SCAN, where the table of runs counts the first run's). Each crystal's potential comes from a bulk run of its own. The plane waves fade out smoothly around 450 eV in r²SCAN, 300 eV in PBEsol and 570 eV in LAK. The conductance per area, G, is averaged over the electrons' energies at 300 K, with the atoms at rest, and is summed over 327 inequivalent k-points in r²SCAN, which the program refined. With G₁ and G₂ the perfect crystals' ballistic conductances, the specific resistance is 1/G − (1/G₁ + 1/G₂)/2, a formula that takes the arriving electrons' directions to be randomised. 1 fΩ m² is 10⁻¹⁵ Ω m².", "structure_found_by": "The clean boundary is flat, ordered and at 0 K. 760 trials on interatomic potentials, ranked by the learned potential PET-MAD, proposed its forms. r²SCAN relaxed the best in a periodic bicrystal, whose boundaries are about 13 Å apart, and this is the lowest that ended soundly, or the simplest that ties with it. It was then set between two perfect crystals at r²SCAN's lattice, which were held at the offset of that bicrystal's grains, and r²SCAN relaxed the 19 Å between them again, in a slab with about 7 Å or more of each.", "tests": "On 15 ordered grain boundaries in 11 conductors, 25 Å of each crystal in the slab changed the resistance by at most 0.5%. Relaxing a region about 10 Å thicker around each of those boundaries changed its resistance by at most 2%. As a second code, SIESTA with TBtrans repeated 200 of our smaller ordered boundaries in PBEsol, on the same structures and by the same formula. Of those, 95 had a guest, and 183 were drawn at random. It gave no result on 2 more. Our DFT code's whole resistance differed from SIESTA's by a median 1.3%, and by at most 20%.", "lab_check": "This method missed its lab check. As a share of what measured polycrystals show for each boundary crossed, which is itself uncertain by up to twofold, the median resistance of clean coincidence boundaries was about 90% in Al, 20% in Cu and 20% in Ni. Against less certain measurements it was about 50% in Au and 80% in Mo. Aluminium's coherent twin resisted 9 times as much as in its one measurement, in each of two programs. Earlier studies by this method missed too, as real boundaries in bulk metals resisted more than the calculated ones.", "results": {"r²SCAN": {"specific_resistance_fOhm_m2": 0.922, "conductance_per_fOhm_m2": 0.57, "perfect_crystal's_ballistic_conductance_per_fOhm_m2": 1.2, "percent_of_channels_reflected": 52.6, "program's_estimate_of_the_k_sum's_error_in_the_conductance_percent": 0.9}, "PBEsol": {"specific_resistance_fOhm_m2": 0.873, "conductance_per_fOhm_m2": 0.5961, "perfect_crystal's_ballistic_conductance_per_fOhm_m2": 1.24, "percent_of_channels_reflected": 52.0, "program's_estimate_of_the_k_sum's_error_in_the_conductance_percent": 0.9}, "LAK": {"specific_resistance_fOhm_m2": 0.981, "conductance_per_fOhm_m2": 0.5411, "perfect_crystal's_ballistic_conductance_per_fOhm_m2": 1.15, "percent_of_channels_reflected": 53.1, "program's_estimate_of_the_k_sum's_error_in_the_conductance_percent": 0.9}}, "range_across_methods_as_percent_of_their_mean": 11.7, "resistivity_that_one_such_boundary_across_a_line_every_10_nm_would_add_uOhm_cm": {"r²SCAN": 9.22, "PBEsol": 8.73, "LAK": 9.81}, "copper_calculated_likewise": {"boundary": "Σ5 (210)[001] symmetric tilt boundary", "specific_resistance_fOhm_m2": {"r²SCAN": 0.142, "PBEsol": 0.14, "LAK": 0.146}, "this_boundary's_over_that": {"r²SCAN": 6.5, "PBEsol": 6.2, "LAK": 6.7}}, "the_boundary": {"about": "In r²SCAN, for the clean boundary in the periodic bicrystal. A bond joins atoms within 3.8 Å. An atom is disturbed if its neighbours lie, as a root mean square, over a tenth of the shortest bond from their places in either grain.", "lattice_constants_A": [3.151, 3.151, 3.151], "energy_J_m2": 2.201, "excess_volume_A3_per_A2": 0.25, "repeat's_area_A2": 53.0, "the_boundary's_plane_is": "no mirror or glide plane", "disturbed_atoms_per_nm2": 28.3, "net_bonds_missing_per_nm2": 9.4, "shortest_distances_A": {"bicrystal": {"Mo–Mo": 2.39}, "bulk": {"Mo–Mo": 2.73}}}, "its_electrons": {"method": "r²SCAN", "percent_reflected_at_0.15_eV_below_the_Fermi_level_at_it_and_0.15_eV_above": [51, 52, 55], "least_and_most_Bader_charge_e": {"between_the_crystals": {"Mo": [-0.23, 0.12]}, "in_the_lower_crystal": {"Mo": 0.01}}}, "structure": {"repeat_in_the_plane_A": [[4.4559, 0.0, 0.0], [2.2279, 11.8939, 0.0]], "lower_crystal": {"fills_the_heights_below_A": 3.62, "vectors_A": [[-4.4559, 0.0, 0.0], [-2.2279, -11.8939, 0.0], [0.0, 5.2166, 0.2951]], "atoms_A": [["Mo", 2.228, 10.6, 6.423]]}, "atoms_between_A": [["Mo", 2.228, 11.222, 3.766], ["Mo", 4.456, 4.555, 4.064], ["Mo", 4.456, 9.767, 4.366], ["Mo", 2.228, 3.095, 4.648], ["Mo", 2.228, 8.313, 4.948], ["Mo", 4.456, 1.632, 5.234], ["Mo", 4.456, 6.856, 5.543], ["Mo", 2.228, 0.167, 5.824], ["Mo", 2.228, 5.403, 6.126], ["Mo", 2.228, 10.596, 6.425], ["Mo", 4.456, 3.932, 6.699], ["Mo", 4.456, 9.143, 7.026], ["Mo", 2.228, 2.47, 7.286], ["Mo", 2.228, 7.696, 7.622], ["Mo", 4.456, 0.993, 7.884], ["Mo", 4.456, 6.235, 8.209], ["Mo", 4.456, 11.416, 8.469], ["Mo", 2.228, 4.785, 8.744], ["Mo", 2.228, 9.96, 9.111], ["Mo", 4.456, 3.293, 9.353], ["Mo", 4.456, 8.524, 9.715], ["Mo", 2.228, 1.849, 9.89], ["Mo", 2.228, 7.083, 10.351], ["Mo", 4.456, 0.346, 10.536], ["Mo", 4.456, 5.632, 10.852], ["Mo", 4.456, 10.784, 11.086], ["Mo", 2.228, 4.205, 11.247], ["Mo", 2.228, 9.289, 11.939], ["Mo", 4.456, 2.634, 12.072], ["Mo", 4.456, 7.861, 12.285], ["Mo", 2.228, 1.19, 12.319], ["Mo", 2.228, 3.742, 13.592], ["Mo", 4.456, 10.459, 13.621], ["Mo", 4.456, 5.235, 13.648], ["Mo", 0.0, -0.019, 13.912], ["Mo", 2.228, 6.741, 14.072], ["Mo", 2.228, 1.454, 14.813], ["Mo", 4.456, 8.145, 14.885], ["Mo", 4.456, 2.924, 15.31], ["Mo", 2.228, 9.616, 15.469], ["Mo", 2.228, 4.476, 15.919], ["Mo", 4.456, 11.073, 16.126], ["Mo", 4.456, 5.911, 16.341], ["Mo", 4.456, 0.637, 16.721], ["Mo", 2.228, 7.364, 16.949], ["Mo", 2.228, 2.111, 17.36], ["Mo", 4.456, 8.789, 17.557], ["Mo", 4.456, 3.592, 17.908], ["Mo", 2.228, 10.253, 18.173], ["Mo", 2.228, 5.076, 18.47], ["Mo", 4.456, 11.71, 18.783], ["Mo", 4.456, 6.525, 19.056], ["Mo", 4.456, 1.287, 19.379], ["Mo", 2.228, 7.979, 19.64], ["Mo", 2.228, 2.762, 19.969], ["Mo", 4.456, 9.434, 20.242], ["Mo", 4.456, 4.228, 20.545], ["Mo", 2.228, 10.891, 20.843], ["Mo", 2.228, 5.687, 21.131], ["Mo", 2.228, 0.46, 21.43], ["Mo", 4.456, 7.145, 21.708], ["Mo", 4.456, 1.922, 22.021], ["Mo", 2.228, 8.594, 22.307]], "upper_crystal": {"fills_the_heights_above_A": 22.459, "vectors_A": [[4.4559, 0.0, 0.0], [2.2279, 11.8939, 0.0], [0.0, -5.2166, 0.2951]], "atoms_A": [["Mo", 4.456, 1.294, 19.36]]}}, "run_times": ["r²SCAN relaxation between two leads, in our DFT code (111 atoms): 15 s on one H200.", "r²SCAN transmission in our DFT code (165 atoms): 2,434 s on one H200.", "PBEsol transmission in our DFT code (165 atoms): 570 s on one H200.", "LAK transmission in our DFT code (165 atoms): 4,231 s on one H200."]}